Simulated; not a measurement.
{"formula": "CrMn3", "space_group": "P4/mmm", "property": "relaxed structure and formation energy", "method": {"name": "r²SCAN", "program": "dft", "known_error": "On magnetic metals in our tests, it missed measured formation enthalpies by 0.08 eV per atom and volumes by 2% on average. Its competing phases and elements may have used any of our builds. Put on one zero, their energies agreed within 0.13 meV per atom in nine of ten, but about one magnetic run in fifty ended in another state."}, "notes": ["A learned potential took the relaxation's first steps, and DFT finished it. No distortion of lower symmetry was looked for, except any that an order of spins or orbitals brings, so the crystal may be unstable against one.", "The hull is built from a list of measured and predicted phases of these elements, in the same method. Most of those were relaxed by a learned potential and then loosely by DFT, which in a few left the potential's cell as it was.", "In our tests the cohesive energies of 22 transition metals missed by 0.4 eV per atom on average, and a compound carries its elements' errors in proportion.", "The states at the Fermi level are averaged over about 0.1 eV.", "A label such as Mn1 counts that element's sites, in the structure's order.", "The formation energy is relative to antiferromagnetic bcc Cr and antiferromagnetic δ-Mn (lower in r²SCAN than its usual form).", "r²SCAN puts the magnetic metals Cr, Fe and Co too low in energy beside many of their compounds, so one that has been made can seem unstable, most of all where that element is among its competing phases. In our tests, the formation energies of CoSb, Co₂P, Zr₂Co, HfCo₂, FeGe, FeSi and Cr₃Si lay about 0.1 to 0.2 eV per atom above measured ones, but those of Pt's alloys with Cr or Fe (CrPt₃, FePt, FePt₃ and Fe₃Pt) lay about as far below.", "r²SCAN can give a metal moments that are too large, or that the real one lacks, and can choose the wrong order.", "r²SCAN's large moments on Mn made several metals' volumes over 5% too large in our tests."], "values": {"formation_energy_eV_per_atom": 0.017, "energy_above_hull_meV_per_atom": 17, "cohesive_energy_eV_per_atom": 3.28, "band_gap_eV": 0.0, "states_at_fermi_level_per_eV_per_atom": 0.68, "unenhanced_sommerfeld_coefficient_mJ_per_K2_per_mol_of_atoms": 1.6, "density_g_per_cm3": 6.17, "volume_Å3_per_atom": 14.59, "magnetic_order": "ferrimagnetic", "kind_of_order_is_decided_in_this_method": true, "net_moment_μB_per_formula_unit": 0.45, "dimensions_of_bonding": 3, "is_polar": false, "nearest_neighbours_Å": {"Cr–Mn": 2.67, "Mn–Mn": 2.67}, "neighbours": {"Cr": "12 Mn (8 at 2.67 and 4 at 3.12 Å) and 2 Cr at 3.01 Å", "Mn1": "10 Mn (8 at 2.67 and 2 at 3.01 Å) and 4 Cr at 3.12 Å", "Mn2": "4 Cr at 2.67 Å and 10 Mn (4 at 2.67, 2 at 3.01 and 4 at 3.12 Å)"}, "lowest_mixture_of_other_formulas": [{"formula": "Mn", "share_of_atoms": 0.75}, {"formula": "Cr", "share_of_atoms": 0.25}], "energy_above_that_mixture_meV_per_atom": 17}, "structure": {"cell": {"a": 4.407, "c": 3.006}, "sites": [["Cr", "1a", 0, 0, 0], ["Mn", "1c", 0.5, 0.5, 0], ["Mn", "2e", 0, 0.5, 0.5]], "relaxed_in": "r²SCAN", "before_relaxation": {"source": "a calculated one from the Alexandria database", "space_group": "P4/mmm", "cell": {"a": 3.976, "c": 2.835}, "sites": [["Cr", "1a", 0, 0, 0], ["Mn", "1c", 0.5, 0.5, 0], ["Mn", "2e", 0, 0.5, 0.5]]}}, "notes_on_the_results": {"notes": ["Another structure of this formula, one built by analogy in space group Fm-3m, lies 3 meV per atom above the crystal, which counts as a tie, and has nearly the same volume."]}, "run_times": {"relaxation_and_ground_state": ["The learned potential PET-OMat, first guess at the structure, which DFT may not use (4 atoms): 9 s on 4 vCPUs (AMD EPYC).", "r²SCAN single point, 2 runs (4 atoms, spin-polarised): 36 s (200 k-points) and 2.8 min (980 k-points, light settings) on 4 vCPUs (Intel Xeon).", "r²SCAN relaxation, 3 runs (4 atoms, spin-polarised): from 22 s (700 k-points, 4 steps) to 43 s (700 k-points, 8 steps) on 4 vCPUs (Intel Xeon), summing to 1.7 min.", "r²SCAN relaxation, 8 runs (spin-polarised): from 9 s (4 atoms, 648 k-points, 7 steps) to 35 s (8 atoms, 392 k-points, 8 steps) on 16 vCPUs (Intel Xeon), summing to 2.9 min.", "r²SCAN single point, 28 runs (spin-polarised, light settings): from 9 s (4 atoms, 800 k-points) to 27 s (8 atoms, 392 k-points) on 4 vCPUs (Intel Xeon), summing to 7.4 min.", "r²SCAN single point (8 atoms, 8×8×8 k-mesh, spin-polarised, light settings): 17 s on 16 vCPUs (Intel Xeon).", "r²SCAN single point with band energies (4 atoms, 3,564 k-points, bands at 333 k-points, spin-polarised): 18 s on 16 vCPUs (Intel Xeon).", "Together these used 1.8 vCPU-hours."]}}